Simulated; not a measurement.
{"subject": "A step of wet etching: the Hf–O bond of Hf(OH)₃–OHf(OH)₃, attacked in water by F⁻, with 3 further water molecules", "context": "The cluster is a free molecule that stands for one site of HfO₂, with no lattice to hold it. A metal starts with at most four neighbours here, fewer than it has in many solids, and so may react far more easily than its film. Its levels include its uptake of water, which is taken to be fast, so they aren't like for like with a nonmetal's. It can take up only the case's own few waters, which it shares with any second metal, so it may still have too few. The etchant is met in ammonium fluoride and buffered HF. Clusters and etchants are crossed systematically, so this needn't be a workable etch, and one step's rate isn't a film's etch rate.", "cluster_smiles": "[OH][Hf]([OH])([OH])[O:2][Hf:1]([OH])([OH])[OH]", "etchant_smiles": "[F-:3]", "numbered_atoms": "1 is the centre, 2 leaves it, and 3 or an atom like it attacks. Protons on N, O, S and halogens are free to move, so the names are of the starting forms.", "total_charge": -1, "method": {"search": "A learned potential (OrbMol-v2), with a correction for the solvent that we fitted to DFT, searched at random for the complexes, intermediates and saddles, with protons passing directly or by way of the other molecules. It kept only paths on which the named etchant breaks the named bond, though a water may bind the centre too, and which leave the cluster's other bonds whole. So an attack by another of the molecules, on another bond or on a capping group may be faster. It also left out structures with a further bridge to a metal, which can be much lower. Most of that search ran on a quicker network that we taught to copy the potential, which then refined the lowest. A second search tried more of the waters on each metal, and other ways of sharing them and their protons, at the minima and saddles of the likelier paths, and a third did so again at those that then seemed to decide the barrier. DFT converged those that seemed clearly lower, and ωB97M-V chose among them. B3LYP-D4 binds each of a metal's ligands about 10 kJ/mol more weakly than ωB97M-V. That, and its liking for H₃O⁺, were then allowed for in choosing those forms, the paths and the side wells. All structures are closed shells, so no path by way of radicals, or of the solid's own electrons and holes, was searched.", "structures_and_vibrations": "B3LYP-D4 in PySCF, in a C-PCM continuum of water with SMD's radii (but at least 2 Å for metals), then converged the lowest candidates, followed each saddle downhill to both its ends by relaxations in short steps, and gave the vibrations, by differences of its forces. Its basis is def2-SVP on H to F, and def2-TZVP on heavier atoms without the main groups' f functions, with diffuse functions on N, chalcogens and halogens. Every structure, vibration and energy here is from DFT or beyond. ", "energies": "Final energies are single points by PySCF, in the def2-TZVPD basis with density fitting, in SMD's continuum of water at 25 °C, with SMD18's radii for Br and I and at least 2 Å for each metal. Elements past Kr have def2's scalar-relativistic core potentials, and there is no other relativity, no spin–orbit coupling and no counterpoise correction. The second continuum is C-PCM, with 1.2 times the van der Waals radii (1.32 Å for H, and at least 2.4 Å for metals) and no surface tensions. The values in a vacuum are on the same structures. There most ions with two or more negative charges don't bind their last electrons, which only the basis holds in. CCSD(T) is a composite estimate of its basis limit in a vacuum, with ωB97M-V's solvation energy added: Hartree–Fock in quadruple zeta, MP2's correlation extrapolated from triple and quadruple zeta (both by PySCF), and Psi4's DLPNO-CCSD(T) less its local MP2 in triple zeta, with its normal cut-offs, but for a tight one on pairs and looser ones on triples. The bases are jun-cc-pV(n+d)Z for H, B to F and Al to Cl, cc-pwCVnZ for the d block, and aug-cc-pwCVnZ less its highest diffuse shell for the heavier p block, with core potentials from Cu on. The d block's outer cores and the heavier p block's d shells are correlated, and other cores are frozen. On 14 small reactions of ours, the local approximation was 0.014 eV (0.6% of their mean size) from canonical CCSD(T) on average, and at most 0.04 eV (3%), and bound every complex a little too weakly.", "charges_and_bond_orders": "Charges, Wiberg's bond orders (both in intrinsic atomic orbitals) and frontier levels are ωB97M-V's in SMD. Atoms are numbered by their lines in that point's own structure, and angles are in degrees.", "free_energies": "A free energy adds to each method's energy the zero-point and thermal terms of a rigid rotor and harmonic oscillator, with Grimme's free-rotor entropy for soft modes, at 1 mol/L. Each state is the lowest arrangement that was found for it, with no symmetry number or entropy of conformers, so values are for one bond. Changes of conformer and of hydrogen bonds, the moves of protons away from an intermediate's centre or within the reactants' and products' complexes, and a metal's uptake of water are all taken to be fast.", "barriers_and_rates": "The barrier is the largest rise in free energy along the path, from the separate reactants, their complex, or any intermediate that is reached before that rise's top. B3LYP-D4, with estimated thermal terms, judges which minima off the path are so reached. But where such a minimum seemed deep enough to raise the barrier, and its way in lay within about 30 kJ/mol of that top, ωB97M-V at 25 °C settles it for all methods. Every method's barrier is along the path that is lowest by ωB97M-V, which needn't be its own lowest. Rates are Eyring's, with no tunnelling or recrossing. The continuum is that of pure water at 25 °C at every temperature, which is a rough stand-in for a hot or concentrated bath, and its own entropy is counted in the energy. Bringing molecules together costs a gas's entropy here, so a barrier from the separate reactants probably grows too fast with temperature, by roughly 15 kJ/mol in 100 K, and these rates give no reliable activation energy."}, "known_errors": "These calculations missed their check against measurements, in every method. On 31 measured rates of molecules in water, ωB97M-V's barriers are 13 kJ/mol (17%) off on average, which is over a hundredfold in rate. It orders 49 of 53 clearly different pairs of molecules' rates rightly, but its differences are about as far off as the measured ones are large. Against 19 etch rates of Si, Ge and their compounds, each taken as one site's barrier, it's 27 kJ/mol (30%) off, and orders only 16 of 21 clear pairs rightly, so it doesn't predict selectivities. Its 22 activation energies are 30 kJ/mol (51%) too low on average. No molecule tested an oxidation, fluoride's attack on Si, or any bond of Si or Ge but Si–O, and nothing tested HfO₂, ZrO₂, a low-k film or any III–V compound but AlN. For metals, ωB97M-V's barriers are 15 kJ/mol (29%) too low on average for eight exchanges on dissolved Al and Ga. Against nine etch rates of metals' oxides they are 44 (54%) too low, and order only 8 of 14 clear pairs rightly. In our own tests, three new searches in place of the one, with an earlier and less thorough way of following them up, moved 102 barriers by 4 kJ/mol (6%) on average, 13 of them by over 10, and by at most 26. Converging and vibrating the structures again in a triple-zeta basis on every atom moved 21 smaller cases' barriers by 1.2 kJ/mol (1.4%) on average, and by at most 4. The forces leave out the grid's response. Adding it, on a finer grid, moved 34 structures' free energies by 0.3 kJ/mol on average (0.4% of a typical barrier), and by at most 3.", "separate_reactants": {"about": "The zero of every level is the cluster alone at 1 mol/L, and the etchant together with its waters at 1 mol/L, each in the continuum. Its metal has taken up no more water there, so the other levels include any that it then binds.", "cluster": {"centre": "Hf6", "centre's_charge": 1.86, "centre's_neighbours": [{"atoms": "Hf6–O5", "group": "O(Hf), which leaves", "length_ang": 1.968, "bond_order": 0.92, "charge": -0.86, "hydrogen_bonds_accepted": 0}, {"atoms": "Hf6–O7", "group": "OH", "length_ang": 1.984, "bond_order": 0.88, "charge": -0.87, "hydrogen_bonds_accepted": 0, "angle_from_the_leaving_atom": 113}, {"atoms": "Hf6–O8", "group": "OH", "length_ang": 2.009, "bond_order": 0.8, "charge": -0.87, "hydrogen_bonds_accepted": 1, "angle_from_the_leaving_atom": 103}, {"atoms": "Hf6–O9", "group": "OH", "length_ang": 1.998, "bond_order": 0.85, "charge": -0.88, "hydrogen_bonds_accepted": 0, "angle_from_the_leaving_atom": 109}], "highest_filled_eV": -10.87, "lowest_empty_eV": 0.514}, "etchant_with_its_waters": {"molecules": "F⁻ + 3 H₂O", "highest_filled_eV": -11.043, "imaginary_modes_counted_as_real_per_cm": ["44i"]}}, "mechanism": "binding first: the metal takes a new group, beside its waters or in place of one, and the bond breaks afterwards", "lowest_path_found": [{"point": "the reactants' complex", "molecules": "Hf₂H₁₂O₁₀ + F⁻", "free_energy_at_25_C_kJ_per_mol": {"ωB97M-V": -67.6, "PBE0-D3(BJ)": -44.7, "r²SCAN-D4": -63.8, "LC-ωPBE-D3(BJ)": -61.6, "ωB97M-V in C-PCM": -119.9}, "energy_without_thermal_terms_by_ωB97M-V_kJ_per_mol": -157.0, "centre": "Hf6", "centre's_charge": 1.72, "centre's_neighbours": [{"atoms": "Hf6–O5", "group": "OH(Hf), which leaves", "length_ang": 2.18, "bond_order": 0.46, "charge": -0.82, "hydrogen_bonds_accepted": 0}, {"atoms": "Hf6–O1", "group": "OH₂", "length_ang": 2.285, "bond_order": 0.35, "charge": -0.76, "hydrogen_bonds_accepted": 0, "angle_from_the_leaving_atom": 84}, {"atoms": "Hf6–O7", "group": "OH₂", "length_ang": 2.267, "bond_order": 0.36, "charge": -0.76, "hydrogen_bonds_accepted": 0, "angle_from_the_leaving_atom": 82}, {"atoms": "Hf6–O8", "group": "OH", "length_ang": 2.027, "bond_order": 0.81, "charge": -0.89, "hydrogen_bonds_accepted": 0, "angle_from_the_leaving_atom": 88}, {"atoms": "Hf6–O9", "group": "OH", "length_ang": 2.026, "bond_order": 0.81, "charge": -0.89, "hydrogen_bonds_accepted": 0, "angle_from_the_leaving_atom": 165}, {"atoms": "Hf6–O13", "group": "OH", "length_ang": 2.022, "bond_order": 0.82, "charge": -0.88, "hydrogen_bonds_accepted": 0, "angle_from_the_leaving_atom": 95}]}, {"point": "saddle 1", "what": "Between the two ends of its descents, Hf6–F10 forms.", "unstable_mode_per_cm": "49i", "that_mode_mostly_changes": ["Hf6–F10"], "free_energy_at_25_C_kJ_per_mol": {"ωB97M-V": -59.9, "PBE0-D3(BJ)": -35.4, "r²SCAN-D4": -56.5, "LC-ωPBE-D3(BJ)": -55.0, "ωB97M-V in C-PCM": -110.7}, "energy_without_thermal_terms_by_ωB97M-V_kJ_per_mol": -129.1, "centre": "Hf6", "centre's_charge": 1.77, "centre's_neighbours": [{"atoms": "Hf6–O5", "group": "OH(Hf), which leaves", "length_ang": 2.186, "bond_order": 0.45, "charge": -0.82, "hydrogen_bonds_accepted": 0}, {"atoms": "Hf6–O7", "group": "OH", "length_ang": 2.03, "bond_order": 0.81, "charge": -0.89, "hydrogen_bonds_accepted": 0, "angle_from_the_leaving_atom": 173}, {"atoms": "Hf6–O8", "group": "OH", "length_ang": 2.011, "bond_order": 0.83, "charge": -0.88, "hydrogen_bonds_accepted": 0, "angle_from_the_leaving_atom": 88}, {"atoms": "Hf6–O9", "group": "OH", "length_ang": 2.084, "bond_order": 0.63, "charge": -0.86, "hydrogen_bonds_accepted": 1, "angle_from_the_leaving_atom": 82}, {"atoms": "Hf6–F10", "group": "F", "length_ang": 3.33, "bond_order": 0.04, "charge": -0.67, "hydrogen_bonds_accepted": 1, "angle_from_the_leaving_atom": 91}, {"atoms": "Hf6–O13", "group": "OH", "length_ang": 2.024, "bond_order": 0.78, "charge": -0.9, "hydrogen_bonds_accepted": 0, "angle_from_the_leaving_atom": 91}]}, {"point": "intermediate 1", "what": "an intermediate with the bond whole, and a new group other than water on the metal", "molecules": "Hf₂H₁₂O₁₀F⁻", "free_energy_at_25_C_kJ_per_mol": {"ωB97M-V": -135.9, "PBE0-D3(BJ)": -103.2, "r²SCAN-D4": -127.2, "LC-ωPBE-D3(BJ)": -127.9, "ωB97M-V in C-PCM": -197.7}, "energy_without_thermal_terms_by_ωB97M-V_kJ_per_mol": -216.1, "centre": "Hf6", "centre's_charge": 1.74, "centre's_neighbours": [{"atoms": "Hf6–O5", "group": "OH(Hf), which leaves", "length_ang": 2.183, "bond_order": 0.47, "charge": -0.83, "hydrogen_bonds_accepted": 0}, {"atoms": "Hf6–O8", "group": "OH", "length_ang": 2.1, "bond_order": 0.6, "charge": -0.87, "hydrogen_bonds_accepted": 1, "angle_from_the_leaving_atom": 84}, {"atoms": "Hf6–O9", "group": "OH", "length_ang": 2.03, "bond_order": 0.8, "charge": -0.89, "hydrogen_bonds_accepted": 0, "angle_from_the_leaving_atom": 98}, {"atoms": "Hf6–F10", "group": "F", "length_ang": 2.035, "bond_order": 0.6, "charge": -0.62, "hydrogen_bonds_accepted": 0, "angle_from_the_leaving_atom": 87}, {"atoms": "Hf6–O11", "group": "OH", "length_ang": 2.033, "bond_order": 0.79, "charge": -0.89, "hydrogen_bonds_accepted": 0, "angle_from_the_leaving_atom": 163}, {"atoms": "Hf6–O13", "group": "OH₂", "length_ang": 2.286, "bond_order": 0.34, "charge": -0.74, "hydrogen_bonds_accepted": 0, "angle_from_the_leaving_atom": 79}]}, {"point": "saddle 2", "what": "Between the two ends of its descents, Hf6–O5 breaks.", "unstable_mode_per_cm": "73i", "that_mode_mostly_changes": ["O5–Hf6"], "free_energy_at_25_C_kJ_per_mol": {"ωB97M-V": -77.0, "PBE0-D3(BJ)": -50.3, "r²SCAN-D4": -73.5, "LC-ωPBE-D3(BJ)": -68.4, "ωB97M-V in C-PCM": -132.6}, "energy_without_thermal_terms_by_ωB97M-V_kJ_per_mol": -162.8, "centre": "Hf6", "centre's_charge": 1.8, "centre's_neighbours": [{"atoms": "Hf6–O5", "group": "OH(Hf), which leaves", "length_ang": 3.141, "bond_order": 0.07, "charge": -0.9, "hydrogen_bonds_accepted": 0}, {"atoms": "Hf6–O8", "group": "OH", "length_ang": 2.054, "bond_order": 0.7, "charge": -0.9, "hydrogen_bonds_accepted": 1, "angle_from_the_leaving_atom": 62}, {"atoms": "Hf6–O9", "group": "OH", "length_ang": 2.084, "bond_order": 0.63, "charge": -0.88, "hydrogen_bonds_accepted": 1, "angle_from_the_leaving_atom": 83}, {"atoms": "Hf6–F10", "group": "F", "length_ang": 2.022, "bond_order": 0.63, "charge": -0.61, "hydrogen_bonds_accepted": 0, "angle_from_the_leaving_atom": 83}, {"atoms": "Hf6–O11", "group": "OH", "length_ang": 2.0, "bond_order": 0.86, "charge": -0.86, "hydrogen_bonds_accepted": 0, "angle_from_the_leaving_atom": 173}, {"atoms": "Hf6–O13", "group": "OH", "length_ang": 2.086, "bond_order": 0.62, "charge": -0.87, "hydrogen_bonds_accepted": 1, "angle_from_the_leaving_atom": 76}]}, {"point": "the products' complex", "molecules": "HfH₇O₅F + HfH₅O₅⁻", "free_energy_at_25_C_kJ_per_mol": {"ωB97M-V": -82.8, "PBE0-D3(BJ)": -59.6, "r²SCAN-D4": -80.1, "LC-ωPBE-D3(BJ)": -75.0, "ωB97M-V in C-PCM": -138.1}, "energy_without_thermal_terms_by_ωB97M-V_kJ_per_mol": -163.0, "centre": "Hf6", "centre's_charge": 1.7, "centre's_neighbours": [{"atoms": "Hf6–O5", "group": "OH(Hf), which leaves", "length_ang": 6.457, "bond_order": 0, "charge": -0.9, "hydrogen_bonds_accepted": 0}, {"atoms": "Hf6–O7", "group": "OH", "length_ang": 2.036, "bond_order": 0.78, "charge": -0.91, "hydrogen_bonds_accepted": 0}, {"atoms": "Hf6–O8", "group": "OH", "length_ang": 1.988, "bond_order": 0.89, "charge": -0.88, "hydrogen_bonds_accepted": 0}, {"atoms": "Hf6–O9", "group": "OH", "length_ang": 2.035, "bond_order": 0.78, "charge": -0.91, "hydrogen_bonds_accepted": 0}, {"atoms": "Hf6–F10", "group": "F", "length_ang": 2.037, "bond_order": 0.58, "charge": -0.63, "hydrogen_bonds_accepted": 0}, {"atoms": "Hf6–O11", "group": "OH₂", "length_ang": 2.304, "bond_order": 0.33, "charge": -0.74, "hydrogen_bonds_accepted": 0}, {"atoms": "Hf6–O13", "group": "OH₂", "length_ang": 2.306, "bond_order": 0.33, "charge": -0.73, "hydrogen_bonds_accepted": 0}]}], "barrier": {"at_25_C_kJ_per_mol": {"ωB97M-V": 58.9, "PBE0-D3(BJ)": 52.9, "r²SCAN-D4": 53.7, "LC-ωPBE-D3(BJ)": 59.5, "ωB97M-V in C-PCM": 65.1}, "range_over_the_methods_kJ_per_mol": 12.2, "that_range_as_percent_of_ωB97M-V's_barrier": 21, "by_ωB97M-V_it_runs": "from intermediate 1 to saddle 2", "its_parts_by_ωB97M-V_kJ_per_mol": {"energy_in_a_vacuum": 58.4, "the_continuum": -5.1, "zero_point_energy": 3.1, "thermal_enthalpy": -3.1, "minus_T_times_entropy": 5.6}, "the_same_rise_by_the_structures'_B3LYP-D4_kJ_per_mol": 49.8}, "rates": [{"celsius": 25, "barrier_by_ωB97M-V_kJ_per_mol": 58.9, "log10_of_the_rate_per_second_with_1_mol_per_L_of_etchant": {"ωB97M-V": 2.5, "PBE0-D3(BJ)": 3.5, "r²SCAN-D4": 3.4, "LC-ωPBE-D3(BJ)": 2.4, "ωB97M-V in C-PCM": 1.4}}, {"celsius": 80, "barrier_by_ωB97M-V_kJ_per_mol": 60.0, "log10_of_the_rate_per_second_with_1_mol_per_L_of_etchant": {"ωB97M-V": 4.0, "PBE0-D3(BJ)": 4.9, "r²SCAN-D4": 4.8, "LC-ωPBE-D3(BJ)": 3.9, "ωB97M-V in C-PCM": 3.1}}], "other_minima": [{"point": "intermediate 2", "what": "an intermediate with the bond whole, and a new group other than water on the metal", "molecules": "Hf₂H₁₂O₁₀F⁻", "free_energy_at_25_C_kJ_per_mol": {"ωB97M-V": -117.8, "PBE0-D3(BJ)": -86.3, "r²SCAN-D4": -112.0, "LC-ωPBE-D3(BJ)": -106.8, "ωB97M-V in C-PCM": -177.3}, "energy_without_thermal_terms_by_ωB97M-V_kJ_per_mol": -201.3, "centre": "Hf6", "centre's_charge": 1.68, "centre's_neighbours": [{"atoms": "Hf6–O5", "group": "O(Hf), which leaves", "length_ang": 1.972, "bond_order": 0.93, "charge": -0.87, "hydrogen_bonds_accepted": 0}, {"atoms": "Hf6–O7", "group": "OH", "length_ang": 2.109, "bond_order": 0.59, "charge": -0.89, "hydrogen_bonds_accepted": 1, "angle_from_the_leaving_atom": 91}, {"atoms": "Hf6–O8", "group": "OH", "length_ang": 2.063, "bond_order": 0.73, "charge": -0.92, "hydrogen_bonds_accepted": 0, "angle_from_the_leaving_atom": 100}, {"atoms": "Hf6–O9", "group": "OH", "length_ang": 2.131, "bond_order": 0.55, "charge": -0.9, "hydrogen_bonds_accepted": 1, "angle_from_the_leaving_atom": 97}, {"atoms": "Hf6–F10", "group": "F", "length_ang": 2.044, "bond_order": 0.59, "charge": -0.63, "hydrogen_bonds_accepted": 0, "angle_from_the_leaving_atom": 99}, {"atoms": "Hf6–O11", "group": "OH₂", "length_ang": 2.396, "bond_order": 0.25, "charge": -0.71, "hydrogen_bonds_accepted": 0, "angle_from_the_leaving_atom": 176}]}], "ways_into_side_wells": [{"from": "intermediate 1", "to": "intermediate 2", "point": "saddle 3", "what": "Between the two ends of its descents, H20 moves from O5 to O11.", "unstable_mode_per_cm": "1247i", "that_mode_mostly_changes": ["O5–H20", "O11–H20"], "free_energy_at_25_C_kJ_per_mol": {"ωB97M-V": -77.1, "PBE0-D3(BJ)": -52.6, "r²SCAN-D4": -79.6, "LC-ωPBE-D3(BJ)": -71.8, "ωB97M-V in C-PCM": -142.3}, "energy_without_thermal_terms_by_ωB97M-V_kJ_per_mol": -155.2, "centre": "Hf6", "centre's_charge": 1.73, "centre's_neighbours": [{"atoms": "Hf6–O5", "group": "OH(Hf), which leaves", "length_ang": 2.034, "bond_order": 0.73, "charge": -0.89, "hydrogen_bonds_accepted": 0}, {"atoms": "Hf6–O7", "group": "OH", "length_ang": 2.024, "bond_order": 0.81, "charge": -0.89, "hydrogen_bonds_accepted": 0, "angle_from_the_leaving_atom": 97}, {"atoms": "Hf6–O8", "group": "OH₂", "length_ang": 2.284, "bond_order": 0.34, "charge": -0.75, "hydrogen_bonds_accepted": 0, "angle_from_the_leaving_atom": 85}, {"atoms": "Hf6–O9", "group": "OH", "length_ang": 2.029, "bond_order": 0.8, "charge": -0.9, "hydrogen_bonds_accepted": 0, "angle_from_the_leaving_atom": 99}, {"atoms": "Hf6–F10", "group": "F", "length_ang": 2.037, "bond_order": 0.59, "charge": -0.63, "hydrogen_bonds_accepted": 0, "angle_from_the_leaving_atom": 158}, {"atoms": "Hf6–O13", "group": "OH₂", "length_ang": 2.291, "bond_order": 0.34, "charge": -0.73, "hydrogen_bonds_accepted": 0, "angle_from_the_leaving_atom": 82}], "other_changing_bonds": [{"atoms": "O5–H20", "length_ang": 1.216, "bond_order": 0.39}, {"atoms": "O11–H20", "length_ang": 1.221, "bond_order": 0.41}]}], "net_reaction": {"about": "That bond's reaction with the neutral reagent, between separate molecules in the continuum with no explicit water, each at 1 mol/L but for water, which is pure. Against eight measured equilibria, ωB97M-V's net reactions are 28 kJ/mol (109%) too favourable for the four in which HF replaces a borate's OH, and 6 (47%) off on average for the rest. Against the NBS tables (Wagman et al., J. Phys. Chem. Ref. Data 11, Suppl. 2, 1982), ωB97M-V in SMD hydrates a lone HF 14 kJ/mol (43%) too weakly, and a water 4 kJ/mol (16%) too strongly, which by itself makes the side with HF too high.", "smiles": "F + [OH][Hf]([OH])([OH])[O][Hf]([OH])([OH])[OH] >> [OH][Hf]([OH])([OH])[F] + [OH][Hf]([OH])([OH])[OH]", "free_energy_at_25_C_kJ_per_mol": {"ωB97M-V": -49.7, "PBE0-D3(BJ)": -47.3, "r²SCAN-D4": -50.1, "LC-ωPBE-D3(BJ)": -52.9, "CCSD(T)": -40.8, "ωB97M-V in C-PCM": -46.7}, "energy_without_thermal_terms_by_ωB97M-V_kJ_per_mol": -29.5}, "other_saddles_or_held_points": {"about": "These are the structures' own B3LYP-D4 energies, with no thermal terms, above the reactants' complex. None is on the paths above.", "list": [{"between": ["the products' complex", "an intermediate with the bond whole, and a new group other than water on the metal"], "is_a_saddle": true, "energy_kJ_per_mol": 16.2, "changing_bonds_ang": ["Hf–O 2.47", "O–Hf 2.65"]}, {"between": ["intermediate 1", "an intermediate with the bond whole, and a new group other than water on the metal"], "is_a_saddle": true, "energy_kJ_per_mol": 34.8, "changing_bonds_ang": ["O–H 1.26", "O–H 1.39", "O–H 1.09", "O–H 1.17"]}, {"between": ["the reactants' complex", "intermediate 2"], "is_a_saddle": true, "energy_kJ_per_mol": 40.6, "changing_bonds_ang": ["Hf–F 3.06"]}]}, "starts_in_the_search": 10811, "series": ["M(OH)₃–OM(OH)₃, in which what changes is the element M", "Hf(OH)₃ bound to a metal through O, in which what changes is the group that leaves", "Hf(OH)₃–OHf(OH)₃ with each etchant"], "structures_ang": {"the separate cluster": ["O -1.800 1.002 2.934", "Hf -0.548 -0.175 1.911", "O -1.511 -1.560 0.855", "O 0.728 -0.978 3.224", "O 0.408 0.819 0.498", "Hf 0.603 0.547 -1.441", "O 2.437 0.015 -1.981", "O -0.698 -0.933 -1.832", "O 0.066 2.229 -2.377", "H -2.575 1.449 2.565", "H -1.360 -1.530 -0.115", "H 1.362 -1.684 3.034", "H 3.184 -0.222 -1.414", "H -0.691 -1.492 -2.621", "H 0.396 2.512 -3.241"], "the reactants' complex": ["O -0.230 1.976 -0.445", "Hf -1.377 -1.619 -0.498", "O 0.551 -2.075 -1.046", "O -2.247 -2.699 0.979", "O -0.401 -0.550 1.136", "Hf 0.973 1.134 1.306", "O 1.959 0.097 -0.452", "O 1.973 0.092 2.728", "O 2.353 2.579 0.968", "F 1.424 1.677 -2.329", "O -2.227 -2.560 -2.010", "O -2.162 0.224 -0.953", "O -0.219 2.208 2.537", "H 0.360 1.953 -1.271", "H 0.712 -2.480 -1.910", "H -2.836 -3.431 0.747", "H 1.511 -0.765 -0.696", "H 2.821 0.376 3.095", "H 3.085 2.528 0.341", "H -1.013 1.391 -0.665", "H -0.663 -0.877 2.010", "H 1.856 0.688 -1.276", "H -2.647 0.332 -1.784", "H -2.637 -3.011 -2.752", "H -0.915 2.810 2.242"], "saddle 1": ["O -2.051 -2.083 1.630", "Hf -1.888 -0.299 0.688", "O -1.062 -1.205 -1.109", "O -2.417 0.881 2.260", "O 0.221 -0.041 1.234", "Hf 2.080 0.101 0.092", "O 3.677 0.394 -1.126", "O 3.023 0.452 1.832", "O 1.147 1.808 -0.655", "F 0.448 -0.484 -2.752", "O -1.393 1.585 -0.499", "O -3.751 -0.276 -0.146", "O 2.029 -1.884 -0.298", "H 1.501 2.203 -1.464", "H -1.105 -2.171 -1.147", "H -2.303 1.838 2.319", "H 4.067 1.241 -1.379", "H 3.982 0.581 1.856", "H -0.387 1.734 -0.627", "H -1.306 -2.527 2.058", "H 0.308 0.276 2.146", "H -0.284 -0.826 -1.960", "H -3.934 -0.649 -1.019", "H -1.808 1.673 -1.370", "H 1.207 -2.322 -0.562"], "intermediate 1": ["O -1.751 1.639 2.152", "Hf 0.096 1.648 1.247", "O 1.785 1.247 0.035", "O 0.202 3.673 1.041", "O -0.172 -0.533 1.000", "Hf -0.136 -2.113 -0.505", "O -0.991 1.702 -0.787", "O -1.053 -0.664 -1.716", "O -1.877 -3.032 -0.007", "F 0.838 -3.251 0.873", "O 0.380 -3.282 -2.086", "O 1.113 1.550 3.005", "O 1.875 -1.099 -0.894", "H -1.895 2.050 -0.750", "H 2.114 1.945 -0.548", "H -0.146 4.162 0.283", "H -1.053 0.770 -1.219", "H -1.031 -0.747 -2.679", "H -2.727 -2.784 -0.396", "H 1.142 -3.166 -2.668", "H -0.507 -0.895 1.836", "H -2.378 0.906 2.126", "H 2.078 1.493 3.030", "H 2.194 -1.105 -1.809", "H 1.900 -0.116 -0.565"], "saddle 2": ["O -2.122 2.805 -0.273", "Hf -0.982 1.608 0.949", "O 0.017 3.090 1.929", "O -2.488 1.350 2.296", "O 0.164 0.031 1.571", "Hf 1.555 -1.958 -0.423", "O -1.851 -0.062 -0.408", "O 0.194 -2.711 0.918", "O -0.061 -1.475 -1.646", "F 2.954 -2.046 1.034", "O 2.381 -3.397 -1.539", "O 0.631 1.812 -0.654", "O 2.324 -0.095 -0.959", "H -2.516 0.214 -1.055", "H -0.283 3.428 2.783", "H -2.400 0.738 3.039", "H -1.172 -0.628 -0.913", "H -0.681 -2.975 0.601", "H 0.114 -1.029 -2.488", "H 1.942 -3.769 -2.317", "H -0.053 -0.919 1.552", "H -2.581 2.564 -1.088", "H 0.412 2.191 -1.517", "H 1.320 1.072 -0.802", "H 3.182 0.163 -0.592"], "the products' complex": ["O -1.689 -0.066 -1.174", "Hf -1.121 1.951 -0.980", "O -1.455 1.848 1.032", "O 0.776 1.375 -1.557", "O -0.639 3.928 -0.984", "Hf 1.198 -1.816 1.323", "O 2.975 -1.472 2.255", "O 0.329 -0.112 1.864", "O 0.379 -3.099 2.675", "F 1.856 -3.377 0.193", "O -0.646 -2.105 -0.028", "O -2.643 2.413 -2.267", "O 1.972 -0.680 -0.529", "H -2.476 -0.353 -1.656", "H -1.350 2.652 1.561", "H 1.433 2.075 -1.682", "H 3.649 -2.152 2.389", "H -0.309 0.588 1.608", "H -0.201 -2.810 3.392", "H -0.572 -2.799 -0.700", "H -0.970 4.706 -1.448", "H 1.494 0.121 -0.931", "H -3.206 1.697 -2.593", "H -1.062 -1.289 -0.494", "H 2.276 -1.224 -1.270"], "intermediate 2": ["O 0.519 2.642 -2.788", "Hf 1.037 1.730 -1.017", "O 1.225 3.484 0.012", "O 2.993 1.475 -1.554", "O 1.022 0.471 0.566", "Hf 0.046 -1.084 1.287", "O -1.806 -0.110 1.022", "O 0.141 -0.680 3.308", "O -0.315 -2.046 -0.580", "F 1.602 -2.397 1.469", "O -1.271 -2.927 2.068", "O 0.469 -0.185 -2.186", "O -1.247 1.779 -0.630", "H -0.189 2.444 -3.414", "H 1.441 3.486 0.954", "H 3.621 1.076 -0.936", "H -2.632 -0.598 0.906", "H 0.286 -1.341 3.997", "H 0.140 -2.881 -0.760", "H -1.835 -2.748 2.838", "H -1.853 -3.338 1.408", "H -0.136 -0.091 -2.936", "H 0.134 -0.967 -1.618", "H -1.568 1.033 -0.008", "H -1.824 1.771 -1.408"], "saddle 3": ["O 0.339 2.346 -0.520", "Hf 0.924 0.613 -1.518", "O -0.234 1.059 -3.158", "O 2.154 0.149 0.154", "O -0.557 -0.602 -0.516", "Hf -1.379 -0.836 1.330", "O -3.319 -0.773 0.754", "O 0.780 -0.751 2.070", "O -1.264 -2.857 1.474", "F -1.751 -0.464 3.297", "O 0.927 -1.627 -2.006", "O 2.589 1.042 -2.618", "O -1.191 1.447 1.371", "H -0.154 3.000 -1.036", "H -1.195 1.150 -3.121", "H -4.078 -0.756 1.352", "H 2.992 0.596 0.331", "H 1.415 -0.362 1.348", "H -0.451 -3.316 1.722", "H 0.014 -1.408 -1.226", "H -0.989 1.876 2.215", "H 0.959 -0.282 2.898", "H 3.480 0.750 -2.383", "H 0.580 -1.860 -2.880", "H -0.590 1.865 0.664"]}, "run_times": ["search by a learned potential (OrbMol-v2) plus a model of solvation (25 atoms): 948 s on 32 vCPUs (AMD EPYC).", "convergence of saddles, with the descents to their ends, by B3LYP-D4 in C-PCM water, in PySCF, 13 runs (25 atoms): 565 to 1,540 s each on 16 vCPUs (AMD EPYC, Intel Xeon).", "relaxation of the lowest candidates by B3LYP-D4 in C-PCM water, in PySCF, 8 runs (25 atoms): 350 to 694 s each on 16 vCPUs (AMD EPYC).", "search by a learned potential (OrbMol-v2) plus a model of solvation, 5 runs (10 to 25 atoms): 97 to 1,802 s each on 16 vCPUs (AMD EPYC, Intel Xeon).", "vibrations by B3LYP-D4 in C-PCM water, in PySCF, 7 runs (25 atoms): 562 to 981 s each on 32 vCPUs (AMD EPYC, Intel Xeon).", "def2-TZVPD single points in PySCF, in four functionals in SMD water, and in ωB97M-V also in C-PCM and a vacuum, 14 runs (25 atoms): 568 to 1,082 s each on 8 vCPUs (AMD EPYC, Intel Xeon).", "relaxation of the lowest candidates by B3LYP-D4 in C-PCM water, in PySCF (15 atoms): 427 s on 8 vCPUs (AMD EPYC).", "vibrations by B3LYP-D4 in C-PCM water, in PySCF (15 atoms): 311 s on 16 vCPUs (AMD EPYC).", "relaxation of the lowest candidates by B3LYP-D4 in C-PCM water, in PySCF, 4 runs (2 to 10 atoms): 12 to 189 s each on 4 vCPUs (AMD EPYC, Intel Xeon).", "vibrations by B3LYP-D4 in C-PCM water, in PySCF, 4 runs (2 to 10 atoms): 7 to 174 s each on 4 vCPUs (AMD EPYC, Intel Xeon).", "search by a learned potential (OrbMol-v2) plus a model of solvation, 3 runs (2 to 9 atoms): 11 to 290 s each on 4 vCPUs (AMD EPYC).", "def2-TZVPD single points in PySCF, in four functionals in SMD water, and in ωB97M-V also in C-PCM and a vacuum, 5 runs (2 to 15 atoms): 11 to 422 s each on 4 vCPUs (AMD EPYC, Intel Xeon)."]}